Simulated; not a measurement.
{"material": "amorphous SiO₂/largely crystalline HfO₂ with an oxide layer of 75% Ge and 25% Gd", "family": "dipole layers between amorphous silica and largely crystalline hafnia", "design": {"dopant": "Gd", "codopant": "Ge", "share": 75}, "added_cations_1e14_per_cm2": {"Gd": 1.81, "Ge": 5.44}, "method": "Learned potentials made this structure. NEP89 quenched the two films, and PET-MAD relaxed them, and then, with every mass set to 25 u, melted the middle of the stack at 5000 K, held it at 3200 K for 4.5 ps, cooled it to 1400 K in 9 ps and then to 100 K, and relaxed it. r²SCAN in VASP at 420 eV (PAW, Γ point, dipole correction) then relaxed it for up to 12 steps, towards 0.12 eV/Å. Atoms tagged 0 stayed where the potentials put them, and those tagged 2 moved as one body. A threshold shift is the vacuum step of a blank, which is the same stack with a layer of HfO₂, less this stack's. The learned potential is poor for open 4f shells, so it melted Y in place of Gd, and only the DFT relaxation tells the two apart. There Gd is trivalent, with its 4f electrons held in the core, so their levels are left out of the gap. Our DFT code has no PAW file of Eu, Gd or Yb with 4f in the core, so VASP calculated these cells. The undoped ones are our DFT code's.", "check_against_measurements": "This method missed its check: for six elements, differences between mean shifts were 0.32 V off, where 0.25 was allowed and predicting no change gives 0.44. That supports a large change's direction, and not its size. The other quantities are unchecked. Measured with Gd alone, in other stacks: about −0.35 V from a cap of unknown dose, though +0.11 V without the gate's silicon overlayer (Caraveo-Frescas et al., Applied Physics Letters, 2012). No measured shift was compared for Ge.", "limits": "There is no silicon channel, gate metal or fixed charge, and the layer was put at the interface by hand. The potentials have no explicit long-range electrostatics. PET-MAD's energies favour large dipoles more than r²SCAN's do, so it probably exaggerates differences between layers. The slab's free faces can set its gap. The melt's height is fixed by an assumed volume for each oxide, which the added thickness mostly repeats.", "note": "This is one small glass. Its step scatters from glass to glass by 0.6 to 1.2 V, depending on the layer, so only the mean of many is a prediction. A state's shares are of its weight inside VASP's PAW spheres, and another division would give other shares.", "zero_of_the_shifts": "The blank only adds HfO₂ to HfO₂, which should shift nothing, yet its vacuum step lies 0.26 ± 0.05 V from that of the stack with no layer, for an unknown cause. So the zero of these shifts is unsure by about that much, and those from the blank were mostly more negative than the measured ones. This layer's mean shift is negative from the blank and positive from the stack with no layer, so the calculation doesn't show which way it moves a threshold.", "threshold_shift_of_all_cells_V": {"mean": -0.176, "standard_error": 0.08, "cells": 125, "mean_from_the_stack_with_no_layer": 0.092}, "r2SCAN": {"vacuum_step_hafnia_less_silica_eV": -3.47, "slab_gap_eV": 2.447, "highest_filled_state_shares": {"Si": 0.01, "O": 0.97, "Hf": 0.0, "Ge": 0.02, "Gd": 0.0}, "lowest_empty_state_shares": {"Si": 0.0, "O": 0.15, "Hf": 0.85, "Ge": 0.0, "Gd": 0.0}, "threshold_shift_V": 1.927, "largest_force_left_eV_per_angstrom": 0.335, "dopants": {"Gd": {"effective_coordination_number": 4.18, "oxygen_bond_angstrom": 2.227, "share_of_its_oxygens_on_Si": 0.1, "share_of_its_oxygens_on_Hf": 0.6}, "Ge": {"effective_coordination_number": 3.93, "oxygen_bond_angstrom": 1.757, "share_of_its_oxygens_on_Si": 0.33, "share_of_its_oxygens_on_Hf": 0.43}}, "Si_O_Si_bridges": 44, "oxygens_on_one_Si": 9, "O_O_bonds": 0}, "structure_from_the_learned_potentials": {"cell_angstrom": [10.5, 10.5, 29.0], "elements": "Si O Si Si Si O O O O Si O O Si O O O O O Si O O Si O O Si Si O Si O Si O O O O Si O O Si O Si O O O Si Si O Si Si Si O Si O O O Si O O O O O O O O Si O O O O O Si O O Hf O Hf O O O O O O Hf O O O Hf Hf O Hf O O Hf Hf Hf O O Hf O Hf O O Hf Hf Hf O Hf O O O Hf O O Hf Hf Hf O O O O O O Hf O O Hf O O O O O O O O O O Hf O O Hf Hf O O O O O Ge O Ge Ge Gd O O O O O O O Gd O Ge O O O Ge O O Ge", "tags": "00001001110001000001110011011001110110111000011011000011100110111100100022121212221221212222211121112112212222112212212112211122222111111211111111111111111111111111111", "positions_angstrom": [[8.664, 9.329, 6.181], [10.185, 8.838, 6.12], [7.684, 6.596, 6.034], [7.259, 2.282, 8.46], [9.221, 7.315, 11.086], [2.057, 10.131, 6.102], [5.978, 1.662, 7.667], [2.398, 5.601, 11.056], [4.058, 7.582, 11.88], [2.802, 2.38, 9.039], [9.453, 3.037, 5.188], [3.985, 9.291, 7.578], [4.941, 5.082, 6.208], [10.096, 0.027, 9.523], [10.035, 4.465, 7.437], [1.264, 8.725, 8.166], [8.048, 9.364, 7.702], [1.68, 3.224, 8.234], [7.469, 8.053, 8.501], [5.907, 9.205, 12.686], [3.514, 7.359, 9.372], [2.357, 0.498, 11.447], [6.226, 5.941, 5.691], [8.746, 0.332, 5.571], [5.227, 4.411, 9.169], [3.696, 6.453, 10.721], [8.416, 2.32, 7.345], [8.954, 0.685, 10.5], [4.147, 3.223, 9.249], [5.539, 1.998, 6.121], [4.389, 0.881, 5.85], [1.291, 5.845, 13.159], [0.001, 8.106, 10.463], [7.808, 1.423, 9.664], [3.386, 0.126, 6.892], [2.487, 1.831, 10.534], [0.503, 4.698, 9.896], [2.026, 5.938, 6.055], [8.149, 10.064, 11.285], [4.618, 9.13, 11.734], [6.708, 3.716, 9.066], [6.88, 1.986, 5.198], [7.811, 8.13, 5.433], [4.512, 8.522, 8.879], [0.859, 4.606, 8.351], [9.563, 1.757, 11.539], [0.175, 2.116, 12.644], [1.22, 8.806, 6.545], [0.84, 5.121, 11.526], [4.966, 5.435, 10.416], [9.922, 4.499, 5.808], [8.8, 5.603, 5.412], [1.813, 5.718, 7.656], [5.887, 7.891, 8.36], [0.656, 7.248, 16.284], [0.736, 3.6, 12.317], [5.15, 5.106, 16.397], [4.932, 5.23, 7.811], [3.539, 5.602, 5.589], [1.916, 9.795, 10.46], [1.276, 8.708, 16.446], [0.9, 5.006, 5.292], [4.906, 9.444, 10.159], [0.664, 9.277, 9.59], [8.036, 7.65, 9.972], [8.525, 7.75, 12.498], [4.967, 3.49, 5.897], [1.839, 7.519, 5.802], [9.922, 7.169, 15.252], [8.409, 1.913, 5.774], [7.998, 6.759, 7.649], [3.024, 1.074, 8.135], [6.212, 5.288, 22.286], [7.323, 3.538, 21.996], [4.484, 0.143, 19.712], [10.045, 0.035, 21.798], [0.75, 3.614, 18.275], [7.654, 1.788, 23.81], [8.212, 3.915, 18.754], [4.845, 1.785, 23.762], [10.044, 3.53, 21.794], [3.547, 0.035, 23.385], [5.729, 7.241, 17.949], [2.075, 0.034, 21.993], [7.325, 0.04, 21.997], [1.986, 8.996, 18.351], [0.96, 1.785, 22.275], [5.847, 3.342, 18.083], [0.962, 8.785, 22.278], [2.403, 8.786, 23.808], [2.402, 1.788, 23.801], [8.799, 3.535, 23.383], [0.962, 5.284, 22.276], [9.892, 3.43, 19.722], [9.223, 2.143, 16.864], [8.294, 0.009, 18.261], [6.212, 8.789, 22.284], [3.277, 5.256, 19.879], [9.817, 7.13, 19.72], [0.458, 5.362, 20.084], [4.796, 0.038, 21.802], [4.472, 7.096, 19.665], [1.909, 5.326, 18.415], [8.799, 0.037, 23.385], [7.656, 5.286, 23.812], [1.855, 1.763, 18.232], [10.097, 1.786, 23.755], [4.846, 5.286, 23.761], [2.074, 7.035, 21.994], [6.209, 1.788, 22.286], [3.129, 0.102, 18.067], [5.831, 5.326, 19.99], [3.548, 7.034, 23.386], [3.545, 3.535, 23.385], [9.773, 0.076, 19.715], [10.042, 7.034, 21.794], [4.846, 8.785, 23.758], [3.431, 8.875, 19.908], [2.402, 5.285, 23.807], [0.707, 1.78, 20.111], [5.965, 1.81, 20.123], [8.802, 7.035, 23.386], [7.656, 8.791, 23.812], [8.695, 1.78, 19.932], [4.59, 3.548, 19.68], [2.994, 7.119, 18.158], [4.794, 7.035, 21.802], [10.097, 5.283, 23.751], [4.794, 3.535, 21.803], [2.074, 3.537, 21.99], [10.098, 8.78, 23.754], [8.177, 9.96, 14.16], [0.725, 8.7, 20.011], [5.915, 8.75, 20.154], [3.388, 1.918, 19.741], [7.255, 8.704, 18.597], [4.804, 9.482, 15.833], [7.324, 7.039, 22.002], [7.37, 1.938, 18.34], [6.82, 5.253, 17.982], [5.774, 0.064, 18.159], [8.71, 8.834, 20.029], [8.151, 8.486, 16.749], [8.012, 5.558, 16.47], [6.734, 7.257, 14.754], [8.198, 7.071, 15.638], [9.863, 5.919, 11.562], [4.12, 3.676, 16.219], [5.338, 0.502, 16.391], [8.867, 0.051, 15.969], [3.202, 3.743, 17.785], [8.055, 6.715, 18.952], [4.328, 1.928, 16.089], [0.197, 4.346, 15.408], [10.037, 1.943, 14.181], [3.636, 10.346, 12.216], [1.309, 0.945, 12.6], [4.913, 7.346, 15.788], [3.117, 4.075, 14.813], [1.617, 4.986, 14.571], [6.947, 1.203, 16.282], [0.578, 0.096, 18.204], [0.327, 6.783, 17.886], [10.479, 2.67, 15.753], [1.893, 6.199, 15.934], [1.447, 1.908, 16.293], [7.643, 9.232, 12.72]]}, "structure_after_r2SCAN": {"cell_angstrom": [10.5, 10.5, 29.0], "elements": "Si O Si Si Si O O O O Si O O Si O O O O O Si O O Si O O Si Si O Si O Si O O O O Si O O Si O Si O O O Si Si O Si Si Si O Si O O O Si O O O O O O O O Si O O O O O Si O O Hf O Hf O O O O O O Hf O O O Hf Hf O Hf O O Hf Hf Hf O O Hf O Hf O O Hf Hf Hf O Hf O O O Hf O O Hf Hf Hf O O O O O O Hf O O Hf O O O O O O O O O O Hf O O Hf Hf O O O O O Ge O Ge Ge Gd O O O O O O O Gd O Ge O O O Ge O O Ge", "tags": "00001001110001000001110011011001110110111000011011000011100110111100100022121212221221212222211121112112212222112212212112211122222111111211111111111111111111111111111", "positions_angstrom": [[8.664, 9.329, 6.181], [10.185, 8.838, 6.12], [7.684, 6.596, 6.034], [7.259, 2.282, 8.46], [9.172, 7.375, 11.072], [2.057, 10.131, 6.102], [5.978, 1.662, 7.667], [2.458, 5.588, 11.047], [4.116, 7.622, 11.904], [2.814, 2.391, 9.025], [9.453, 3.037, 5.188], [3.985, 9.291, 7.578], [4.941, 5.082, 6.208], [10.126, 0.104, 9.477], [10.035, 4.465, 7.437], [1.264, 8.725, 8.166], [8.048, 9.364, 7.702], [1.68, 3.224, 8.234], [7.469, 8.053, 8.501], [5.883, 9.361, 12.643], [3.514, 7.384, 9.413], [2.304, 0.559, 11.464], [6.226, 5.941, 5.691], [8.746, 0.332, 5.571], [5.242, 4.418, 9.166], [3.743, 6.458, 10.734], [8.416, 2.32, 7.345], [9.007, 0.774, 10.468], [4.153, 3.236, 9.264], [5.539, 1.998, 6.121], [4.389, 0.881, 5.85], [1.218, 6.324, 12.907], [-0.056, 8.156, 10.428], [7.789, 1.442, 9.682], [3.386, 0.126, 6.892], [2.473, 1.861, 10.528], [0.516, 4.786, 9.878], [2.026, 5.938, 6.055], [8.271, 10.129, 11.284], [4.586, 9.206, 11.694], [6.718, 3.721, 9.064], [6.88, 1.986, 5.198], [7.811, 8.13, 5.433], [4.512, 8.522, 8.879], [0.859, 4.606, 8.351], [9.635, 1.919, 11.444], [0.212, 2.341, 12.561], [1.22, 8.806, 6.545], [0.823, 5.291, 11.442], [5.012, 5.456, 10.42], [9.922, 4.499, 5.808], [8.8, 5.603, 5.412], [1.813, 5.718, 7.656], [5.887, 7.891, 8.36], [0.838, 7.978, 15.945], [0.789, 3.837, 12.347], [5.273, 5.901, 16.051], [4.932, 5.23, 7.811], [3.539, 5.602, 5.589], [1.849, 9.832, 10.516], [1.543, 9.401, 16.053], [0.9, 5.006, 5.292], [4.865, 9.503, 10.133], [0.647, 9.313, 9.565], [7.964, 7.697, 10.003], [8.523, 7.845, 12.506], [4.967, 3.49, 5.897], [1.839, 7.519, 5.802], [10.119, 7.895, 14.914], [8.409, 1.913, 5.774], [7.998, 6.759, 7.649], [3.024, 1.074, 8.135], [6.229, 6.086, 21.878], [7.341, 4.336, 21.587], [4.548, 0.934, 19.308], [10.062, 0.833, 21.39], [0.86, 4.379, 17.935], [7.672, 2.586, 23.401], [8.239, 4.692, 18.432], [4.863, 2.583, 23.353], [10.061, 4.328, 21.386], [3.565, 0.833, 22.976], [5.808, 8.015, 17.574], [2.093, 0.832, 21.584], [7.343, 0.838, 21.588], [2.059, 9.751, 18.004], [0.978, 2.583, 21.867], [5.92, 4.099, 17.671], [0.979, 9.583, 21.869], [2.421, 9.584, 23.399], [2.42, 2.586, 23.392], [8.817, 4.333, 22.974], [0.979, 6.082, 21.868], [9.93, 4.196, 19.311], [9.33, 2.879, 16.742], [8.31, 0.739, 17.922], [6.23, 9.587, 21.876], [3.342, 6.016, 19.509], [9.879, 7.908, 19.331], [0.497, 6.138, 19.703], [4.813, 0.836, 21.393], [4.538, 7.87, 19.257], [1.997, 6.083, 18.046], [8.816, 0.835, 22.976], [7.674, 6.084, 23.404], [1.916, 2.503, 17.906], [10.115, 2.584, 23.346], [4.864, 6.084, 23.352], [2.091, 7.833, 21.586], [6.227, 2.586, 21.877], [3.174, 0.872, 17.729], [5.872, 6.095, 19.6], [3.566, 7.832, 22.978], [3.563, 4.333, 22.976], [9.807, 0.836, 19.318], [10.06, 7.832, 21.386], [4.863, 9.583, 23.349], [3.501, 9.655, 19.52], [2.42, 6.083, 23.398], [0.741, 2.535, 19.719], [5.997, 2.606, 19.752], [8.819, 7.833, 22.977], [7.673, 9.589, 23.403], [8.75, 2.542, 19.543], [4.659, 4.316, 19.276], [3.059, 7.88, 17.831], [4.812, 7.833, 21.393], [10.115, 6.081, 23.342], [4.812, 4.333, 21.394], [2.092, 4.335, 21.581], [10.115, 9.578, 23.345], [8.24, 10.266, 14.015], [0.777, 9.487, 19.654], [5.962, 9.561, 19.767], [3.444, 2.702, 19.37], [7.325, 9.423, 18.245], [4.978, 10.239, 15.462], [7.341, 7.837, 21.593], [7.461, 2.696, 17.932], [6.896, 6.033, 17.612], [5.83, 0.921, 17.765], [8.774, 9.593, 19.665], [8.4, 9.124, 16.54], [8.198, 6.258, 16.192], [6.931, 7.944, 14.516], [8.418, 7.765, 15.361], [9.766, 5.948, 11.483], [4.288, 4.426, 15.893], [5.492, 1.281, 15.975], [9.032, 0.686, 15.648], [3.317, 4.514, 17.433], [8.098, 7.453, 18.663], [4.468, 2.684, 15.689], [0.198, 4.974, 15.1], [10.019, 2.313, 14.111], [3.567, 10.361, 12.237], [1.299, 1.119, 12.623], [4.98, 8.109, 15.199], [3.252, 4.775, 14.495], [1.683, 5.548, 14.325], [7.12, 1.948, 15.88], [0.62, 0.813, 17.806], [0.438, 7.61, 17.55], [10.52, 3.327, 15.524], [1.961, 6.777, 15.705], [1.556, 2.651, 15.981], [7.644, 9.343, 12.694]]}, "run_times": ["melt and quench of 2 cells with the learned potential PET-MAD, 64 runs (167 atoms): 2,115 to 6,260 s each on 4 vCPUs (AMD EPYC, Intel Xeon).", "r²SCAN relaxation in VASP, 127 runs (167 atoms): 898 to 16,058 s each on 16 vCPUs (AMD EPYC, Intel Xeon).", "HSE06 single point in VASP, 4 runs (167 atoms): 1,691 to 2,529 s each on 16 vCPUs (AMD EPYC).", "r²SCAN relaxation in VASP, with no result as it passed its time limit: 24,004 s on 16 vCPUs (AMD EPYC)."]}